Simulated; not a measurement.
{"formula": "Mg2CdZnO4", "space_group": "I-42m", "property": "electronic permittivity and Born charges", "method": {"name": "HSE06 perturbation theory, with the ions held, on the structure from r²SCAN", "program": "dft", "known_error": "In our tests of HSE06 on 19 crystals without moments, the electronic permittivity was typically 2% from the measured one, and at worst 35% too low."}, "notes": ["The indices and the reflectance, at normal incidence, hold well below the gap and above the vibrations, and the polarisability is by Clausius and Mossotti's relation. A single permittivity is a mean over directions, and the single index and the reflectance follow from the mean electronic permittivity. The principal indices are listed lowest first, and the birefringence is their spread.", "Tensors have x along a and y in the plane of a and b, and a Born tensor is that of the atom at its site's listed position, with a row for each direction of the field.", "The structure's stability wasn't tested in HSE06.", "The remaining notes are on the crystal's structure and ground state.", "The gap of an oxide of Zn, Cd, In or tetravalent Sn in r²SCAN is often half the real one."], "structure": {"cell": {"a": 4.707, "c": 9.241}, "sites": [["Mg", "4d", 0, 0.5, 0.25], ["Cd", "2a", 0, 0, 0], ["Zn", "2b", 0, 0, 0.5], ["O", "8i", 0.2304, 0.2304, 0.3649]], "relaxed_in": "r²SCAN", "starting_structure": "a calculated one from the Alexandria database"}, "values": {"electronic_permittivity": 3.37, "refractive_index": 1.84, "principal_refractive_indices": [1.825, 1.841, 1.841], "birefringence": 0.016, "reflectance_below_the_gap": 0.087, "electronic_polarisability_Å3_per_formula_unit": 10.8, "electronic_permittivity_tensor": [[3.39, 0, 0], [0, 3.39, 0], [0, 0, 3.33]], "born_charges_e": [{"site": "Mg", "mean": 1.9, "tensor": [[1.85, -0.05, 0], [0.05, 1.85, 0], [0, 0, 2.0]]}, {"site": "Cd", "mean": 2.12, "tensor": [[2.18, 0, 0], [0, 2.18, 0], [0, 0, 1.99]]}, {"site": "Zn", "mean": 2.0, "tensor": [[2.06, 0, 0], [0, 2.06, 0], [0, 0, 1.89]]}, {"site": "O", "mean": -1.98, "tensor": [[-1.99, -0.24, 0.02], [-0.24, -1.99, 0.02], [0.01, 0.01, -1.97]]}]}, "ground_state": {"method": "r²SCAN", "program": "dft", "energy_above_hull_meV_per_atom": 99, "magnetic_order": "none"}, "run_times": {"this_property": ["HSE06 single point (8 atoms, 75 k-points): 11 s on 16 vCPUs (AMD EPYC).", "HSE06 DFPT permittivity and Born charges with their ground state (8 atoms, 75 k-points): 4.8 min on 16 vCPUs (AMD EPYC).", "Together these used 80 vCPU-minutes."]}}